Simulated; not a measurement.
{"formula": "Y3PdAl3", "space_group": "C2/m", "property": "orbital make-up of the electronic states", "method": {"name": "r²SCAN, with Löwdin's projections of the states", "program": "our DFT code", "known_error": "In our tests on 61 crystals, our DFT code and VASP agreed within 0.05 eV on a centre and 1 point on a share nine times in ten, but another choice of orbitals often changes a share by 10 to 60% of itself, and typically moves a centre by 0.1 eV, or by 0.3 for an early metal's d and 0.7 for a metal's p."}, "notes": ["Our DFT code projects the states on free atoms' orbitals, made orthogonal by Löwdin's method, and our own script averages over energy, so counts and shares are approximate.", "A shell's centre is the mean energy of the middle 80% of its filled states, over all its element's atoms, and its marks are the means around their 10% and 90% points. Its count includes its share of the bonds, so a formally empty shell has one too.", "Energies are from the Fermi level, and states are counted down to −12 eV, or −17 for Y 4d and Al 3p. A shell may have gaps between its marks, so its centre is a mean and needn't be a level. Weight in a distant band can pull a mark far out, and the centre too.", "Densities of states are of both spins, and are converged to about 5%, except beside narrow peaks and in dips. Those at the Fermi level are averaged over about 0.1 eV, so beside a steep edge they take in its tail.", "The rest of the states lies in shells that aren't named, such as most elements' outer s, or in no orbital, as between the atoms. Most metals' empty p shells aren't projected on, so their neighbours' counts and shares take in part of that weight.", "The d shell of Y is wide enough to take in part of the neighbours' states, so its weight in the filled states and at the Fermi level can be too high."], "caution": "The crystal's structure or ground state is in some doubt; see the notes after the results.", "values": {"filled_shells": {"Y 4d": {"electrons_per_atom": 2.0, "centre_eV": -1.53, "lower_mark_eV": -4.8, "upper_mark_eV": -0.2}, "Pd 4d": {"electrons_per_atom": 9.3, "centre_eV": -3.54, "lower_mark_eV": -4.5, "upper_mark_eV": -2.4}, "Al 3p": {"electrons_per_atom": 2.4, "centre_eV": -1.88, "lower_mark_eV": -4.8, "upper_mark_eV": -0.3}}, "states_at_the_fermi_level_per_eV_per_atom": 0.66, "mean_states_per_eV_per_atom_in_ranges_from_the_fermi_level": {"−1.5 to 0 eV": 0.78, "−0.3 to 0 eV": 0.84, "0 to 0.3 eV": 0.59, "0 to 1.5 eV": 0.61}, "shares_at_the_fermi_level_percent": {"Y 4d": 58, "Al 3p": 30, "Pd 4d": 5, "the rest": 7}, "states_at_the_fermi_level_per_eV_per_atom_of_its_element": {"Y 4d": 0.9, "Pd 4d": 0.23, "Al 3p": 0.46}}, "structure": {"cell": {"a": 10.956, "b": 4.415, "c": 14.304, "beta": 110.43}, "sites": [["Y", "4i", 0.0226, 0, 0.3804], ["Y", "4i", 0.1029, 0, 0.9211], ["Y", "4i", 0.2433, 0, 0.2303], ["Pd", "4i", 0.2524, 0, 0.5934], ["Al", "4i", 0.3608, 0, 0.4606], ["Al", "4i", 0.3918, 0, 0.9225], ["Al", "4i", 0.4559, 0, 0.7598]], "relaxed_in": "r²SCAN", "starting_structure": "a calculated one from the Alexandria database"}, "ground_state": {"method": "r²SCAN", "program": "our DFT code", "energy_above_hull_meV_per_atom": 35, "magnetic_order": "ferromagnetic", "kind_of_order_is_decided_in_this_method": false}, "notes_on_the_results": {"notes": ["Within 1.5 eV of the Fermi level the density of states, per eV and atom and averaged over about 0.1 eV, is highest (1.04) at −0.40 eV. It stays above half of that from −1.43 to +1.18 eV. Within 1.5 eV of the Fermi level it is lowest (0.49) at +1.30 eV.", "The remaining notes are on the crystal's structure and ground state.", "The magnetic order is undecided, since the lowest states are too close to rank with confidence. DFT often gives a metal weak moments that the real one lacks, so this one's may not be real."]}, "run_times": {"this_property": ["Our DFT code, r²SCAN single point with density of states (14 atoms, 9×9×9 k-mesh, 16×16×16 k-mesh for the density of states, spin-polarised): 6.8 min on 16 vCPUs (AMD EPYC)."]}}